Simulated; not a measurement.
{"formula": "PbCd2Ni6Te3O18", "space_group": "P6_3/m", "property": "magnetic ground state among collinear orders", "method": {"name": "r²SCAN+U (U = 2.4 eV on Ni)", "program": "dft", "known_error": "On oxides and halides with a U in our tests, it told rightly whether a magnet has a net moment or is an antiferromagnet in 158 of 184, missed measured ordered moments by 0.3 μB on average, and gave an order to 10 of 11 that really have none. Its competing phases and elements may have used any of our builds. Put on one zero, their energies agreed within 0.13 meV per atom in nine of ten, but about one magnetic run in fifty ended in another state."}, "notes": ["The moments are spins alone, and a site's is that within a sphere whose radius is about 0.4 of its atom's shortest bond.", "The values with spin–orbit coupling rest on a further run, with no atom moved and the spins started along c. All the others leave it out.", "In our tests on oxides of divalent Mn or Ni, the gap in r²SCAN with a U was mostly too narrow, by up to 1.8 eV."], "caution": "Some of these results are doubtful; see the notes after them.", "structure": {"cell": {"a": 9.387, "c": 8.925}, "sites": [["Pb", "2b", 0, 0, 0], ["Cd", "4f", "1/3", "2/3", 0.064], ["Ni", "12i", 0.0094, 0.3585, 0.0887], ["Te", "6h", 0.3598, 0.3364, 0.25], ["O", "6h", 0.1283, 0.5485, 0.25], ["O", "6h", 0.2941, 0.1083, 0.25], ["O", "12i", 0.1015, 0.7963, 0.0919], ["O", "12i", 0.1237, 0.5174, 0.5894]], "relaxed_in": "r²SCAN+U (U = 2.4 eV on Ni)", "starting_structure": "a calculated one from the Materials Project"}, "values": {"magnetic_order": "antiferromagnetic", "kind_of_order_is_decided_in_this_method": true, "net_moment_μB_per_formula_unit": 0.0, "site_moments_μB": {"Ni": [1.69, -1.69]}, "with_spin_orbit": {"sizes_of_spin_moments_μB": {"Ni": 1.68}}, "without_it_on_the_same_k_points": {"sizes_of_spin_moments_μB": {"Ni": 1.69}}, "list_of_orders": [{"order": "the ground state's order (spins opposed in all of the Ni–Ni pairs at 2.89 Å, all at 3.16 Å and all at 3.68 Å)", "energy_meV_per_magnetic_atom": -6.6}, {"order": "spins opposed in all of the Ni–Ni pairs at 2.89 Å, none at 3.16 Å and 2/3 at 3.68 Å", "energy_meV_per_magnetic_atom": -5.1}, {"order": "spins opposed in 1/3 of the Ni–Ni pairs at 2.89 Å, none at 3.16 Å and 2/3 at 3.68 Å", "energy_meV_per_magnetic_atom": -5.1}, {"order": "spins opposed in 2/3 of the Ni–Ni pairs at 2.89 Å, none at 3.16 Å and 2/3 at 3.68 Å", "energy_meV_per_magnetic_atom": -4.9}, {"order": "parallel spins", "energy_meV_per_magnetic_atom": 0}]}, "ground_state": {"method": "r²SCAN+U", "program": "dft", "energy_above_hull_meV_per_atom": 0}, "notes_on_the_results": {"notes": ["By their coarse meshes of k-points, the list's energies can be several meV off.", "Spins are opposed in all of the Ni–Ni pairs at 2.88 Å and in all at 3.17 Å. The spins form alternating (001) layers, 1.6 to 2.9 Å apart.", "This is the lowest state found from 33 collinear starts. The list's distances and energies, per Ni, are from rougher runs with fewer k-points, on the structure relaxed from parallel spins. With the two compared states relaxed and with the full k-points, this state lies 6.9 meV per Ni below parallel spins. The list leaves out further states, from −4.9 up."]}}